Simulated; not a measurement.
{"formula": "Eu2Pd2In", "space_group": "C2/c", "property": "magnetic ground state among collinear orders", "method": {"name": "r²SCAN", "program": "dft", "known_error": "On compounds whose moments are Eu's in our tests, it told rightly whether a magnet has a net moment or is an antiferromagnet in 40 of 65, gave a net moment to 25 of the 51 antiferromagnets, and gave moments to all 6 that have no magnetic order. Its competing phases and elements may have used one too. Put on one zero, their energies agreed within 0.13 meV per atom in nine of ten, but about one magnetic run in fifty ended in another state."}, "notes": ["The moments are spins alone, and a site's is that within a sphere whose radius is about 0.4 of its atom's shortest bond.", "The polarisation is averaged over about 0.1 eV.", "Eu's filled 4f levels lie too high, and can add states of one spin at the Fermi level, so the polarisation may be far too large.", "r²SCAN puts Eu's filled 4f levels too high, which narrows the gap of a compound of divalent Eu or closes it, and its volume can be 5% too small.", "r²SCAN can choose the wrong magnetic order in a metal."], "caution": "Some of these results are doubtful; see the notes after them.", "structure": {"cell": {"a": 10.294, "b": 5.865, "c": 8.267, "beta": 104.8}, "sites": [["Eu", "8f", 0.1475, 0.1462, 0.1475], ["Pd", "8f", 0.1352, 0.363, 0.5024], ["In", "4e", 0, 0.65, 0.25]], "relaxed_in": "r²SCAN", "starting_structure": "a calculated one from the Materials Project"}, "values": {"magnetic_order": "ferromagnetic", "kind_of_order_is_decided_in_this_method": true, "net_moment_μB_per_formula_unit": 14.16, "magnetisation_T": 1.37, "site_moments_μB": {"Eu": 6.82, "Pd": -0.04}, "spin_polarisation_at_fermi_level_percent": 53, "list_of_orders": [{"order": "parallel spins", "energy_meV_per_magnetic_atom": 0}, {"order": "spins opposed in all of the Eu–Eu pairs at 3.76 Å, all at 3.78 Å and none at 3.81 Å", "energy_meV_per_magnetic_atom": 9.7}, {"order": "spins opposed in none of the Eu–Eu pairs at 3.76 Å, all at 3.78 Å and all at 3.81 Å", "energy_meV_per_magnetic_atom": 13.6}, {"order": "spins opposed in half of the Eu–Eu pairs at 3.76 Å, none at 3.78 Å and half at 3.81 Å", "energy_meV_per_magnetic_atom": 13.9}]}, "ground_state": {"method": "r²SCAN", "program": "dft", "energy_above_hull_meV_per_atom": 0}, "notes_on_the_results": {"notes": ["By their coarse meshes of k-points, the list's energies can be several meV off.", "Learned potentials relaxed some other structures of this formula and put them higher, and DFT didn't calculate them, so one may still be lower.", "This is the lowest state found from ten collinear starts. The list's distances and energies, per Eu, are from rougher runs with fewer k-points, on the structure relaxed from parallel spins. With the two compared states relaxed and with the full k-points, the best other state lies 8.7 meV per Eu higher. The list leaves out further states, from +13.9 up."]}}